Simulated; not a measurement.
{"formula": "Li2CaNpTe4", "space_group": "P2/m", "property": "effective masses", "method": {"name": "r²SCAN+rVV10 without spin–orbit coupling or phonons, as the bare bands' conductivity masses, averaged over each edge's carriers at 300 K", "program": "The DFT code and BoltzTraP2 26.3.1", "known_error": "We have no test on magnets or on f bands, whose masses depend strongly on the functional."}, "notes": ["A carrier's mass is the harmonic mean over directions.", "The distance to the next band is the least at one k-point, among the states within 0.1 eV of the edge.", "The moments are held in their order, which a real crystal may have lost at 300 K. Another order, even of nearly the same energy, can halve or double a heavy mass.", "In reality an actinide's 5f bands are much changed by spin–orbit coupling and by correlation, which are left out, so the figures for any edge that is made of them are only a rough guide.", "The remaining notes are on the crystal's structure and ground state.", "A partly filled 5f shell has several states in r²SCAN, and a calculation can end in one that is up to 0.1 eV per atom above the lowest, with another gap and another ranking of the magnetic orders.", "The ground state's moments on neptunium are the spins alone, without the orbital moments that spin–orbit coupling brings. The real moments on neptunium, and their order, may be quite different, or they may vanish.", "With moments on an open 5f shell, the gap in r²SCAN+rVV10 was typically one to two thirds of HSE06's in our tests, both without spin–orbit coupling, which may narrow them.", "r²SCAN+rVV10 can choose the wrong magnetic order, or give one to a crystal that really has none."], "structure": {"cell": {"a": 7.405, "b": 4.389, "c": 7.574, "beta": 109.45}, "sites": [["Li", "1a", 0, 0, 0], ["Li", "1f", 0, 0.5, 0.5], ["Ca", "1e", 0.5, 0.5, 0], ["Np", "1g", 0.5, 0, 0.5], ["Te", "2m", 0.2442, 0, 0.7377], ["Te", "2n", 0.2426, 0.5, 0.2547]], "relaxed_in": "r²SCAN+rVV10", "starting_structure": "a calculated one from the Alexandria database"}, "values": {"electron_mass_mₑ": 2.8, "electron_masses_by_direction_mₑ": {"along [10−1]": 1.4, "at 2° from [101]": 3.7, "along b": 19}, "electron_density_of_states_mass_mₑ": 3.4, "effective_density_of_conduction_states_at_300_K_per_cm3": 1.6e+20, "distance_to_the_next_conduction_band_of_its_spin_eV": 0.02, "hole_mass_mₑ": 1.1, "hole_masses_by_direction_mₑ": {"at 11° from [101]": 0.62, "along b": 1.3, "at 9° from [10−1]": 3.9}, "hole_density_of_states_mass_mₑ": 3.4, "effective_density_of_valence_states_at_300_K_per_cm3": 1.6e+20, "distance_to_the_next_valence_band_of_its_spin_eV": 0.01}, "ground_state": {"method": "r²SCAN+rVV10", "program": "dft", "energy_above_hull_meV_per_atom": 71, "magnetic_order": "antiferromagnetic"}, "notes_on_the_results": {"notes": ["The magnetic cell is twice as large as the crystal's primitive cell. That folds the bands, so the next band can be the same one, brought from another wavevector."]}, "run_times": {"this_property": ["r²SCAN+rVV10 single point with band energies, 7 runs (16 atoms, 90 k-points, spin-polarised): from 66 s (bands at 40 k-points) to 4.7 min (bands at 258 k-points) on 16 vCPUs (Intel Xeon), summing to 21 min.", "BoltzTraP2, band interpolation and Boltzmann transport (16 atoms, 18 bands, 796 irreducible k-points): 31 s on 4 vCPUs (AMD EPYC).", "Together these used 5.7 vCPU-hours."]}}